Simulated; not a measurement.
{"film": "RuAl", "face": "RuAl(110)", "precursor": "RuH2(PF3)4", "co_reactants": ["AlH(CH3)2"], "about": "A calculated cycle of thermal atomic layer deposition (ALD), in growth on one face of the film itself, so it says nothing of nucleation on another material. Its values are calculated, and use a measurement only where they say so. The precursor and the process may never have been tried, and volatility wasn't calculated. * marks an adsorbed species, (g) a gas and (s) a solid. Formulas show which atoms are joined, and no multiple bonds.", "caveat": "In rev-vdW-DF2's tests of this slab with Cl, CO and an adatom, a finer k-mesh than the energies' moved an energy of adsorption by up to 0.007 eV (0.4%), a wider cell (where the site was the same) by 0.01 eV (0.6%), and more held layers by 0.05 eV (2.7%), where the percentages are of those energies' mean size. The clean slab has no moment in rev-vdW-DF2, but r²SCAN+rVV10 has a magnetic state that is 1 meV an atom lower, which isn't used.", "series": ["Thermal ALD on RuAl(110) with AlH(CH3)2, in which the metal's precursor changes", "Thermal ALD on RuAl(110) from RuH2(PF3)4, in which the co-reactant changes", "Thermal ALD from RuH2(PF3)4 and AlH(CH3)2, in which the film or its face changes"], "conditions": "RuH2(PF3)4 at 10 Pa for 2 s, then AlH(CH3)2 at 100 Pa for 10 s, each followed by 5 s in vacuum. Single AlH(CH3)2 units are in equilibrium with larger molecules, which are taken to land as such units with no barrier.", "method": {"slab": "The slab was cut from the crystal at rev-vdW-DF2's lattice (a = 2.993 Å), and is 6.3 Å thick, with its lowest 50% of atoms held and Al and Ru outermost. In rev-vdW-DF2 its surface energy is 42% above that of the lowest face that was tried, (100), at chemical potentials midway between those of the film's equilibria with its two neighbouring solids.", "dft": "Plane-wave PAW DFT in our DFT code. Each adsorbed fragment and each step was calculated alone on a slab about 11 to 14 Å wide. Learned potentials proposed poses and paths, and rev-vdW-DF2 gave the structures and the adsorbates' harmonic vibrations. r²SCAN+rVV10, optB88-vdW and RPBE are single points on those. optB88-vdW is close kin to rev-vdW-DF2, so their agreement shows little. RPBE has no dispersion, and can leave a molecule unbound on those structures, which acts as a false barrier to its landing, so its kinetics means little for bulky precursors. r²SCAN+rVV10 would make this slab a magnet, so for states with a moment it ran without spin, and rev-vdW-DF2's change with spin was added. ", "network": "The steps were listed by rule: the loss of each ligand, the scissions of small fragments, chosen transfers of H and of ligands, and the ways to volatile products. A step outside that list may be faster. A metal complex or silane that any of our cycles doses is taken only in the pose in which it lands, even where a step makes it on the face. Some have a form that is lower by 0.2 to about 2 eV, so such a step can be far too slow. No step here joins C* to C2*, which can matter. The co-reactant by itself runs on all this cycle's steps, which depend on the precursor's ligands, so its own deposit, and whether growth counts as self-limited, can differ greatly between cycles on one face.", "rates": "Harmonic transition-state theory, on the adsorbates' own modes less a saddle's lowest, with those under 50 cm⁻¹ raised to that, and ideal gases with their full entropy. There's no tunnelling, and equivalent paths count once. Diffusion and a molecule's landing in its adsorbed state are assumed to have no barrier. An atom joins or leaves a solid, with no barrier, as a bare adatom. On a flat face a lone one usually lies well above the solid, so the last ligand may leave more easily at a real step or island. A metal atom can also do so with one of the face's O, as at a kink, and in a further run with one halogen. Either can give etching, which may or may not be real. Where DFT's layers of a compound film's own elements, or of Al or Zn, gather into islands, atoms also pass straight between those and the solids, which can speed etching as well as growth, though a step's values are a lone adatom's. Other atoms first have to leave theirs.", "simulation": "Our own mean-field rate equations, with 15 sites a nm² and nothing fitted to measurements, ran from the clean face for up to 100 cycles. Residues can go on building up for thousands, so even a growth that isn't marked as still changing may later fall, or stop. By-products never return, one with a metal, Si or B but no C or H leaves no faster than its vapour pressure in that functional allows (where it isn't also a reactant, and the calculated solids and 100 Pa of O2 can make it up; RPBE's is often many powers of ten above the others', and can give false etching), and the face keeps its structure. In a cycle, residues stay on top and block the face, and a solid that their chemical potentials favour is only noted. The precursor was also run by itself, on the steps that all its cycles on this face share, and once more with its metal's carbides, nitrides, oxides and phosphides free to grow and one atomic layer of the film within reach. Any carbon of its own can also become graphite, with no barrier, in a third such run, and in no other. In those three its own O, and its N except on a nitride, are crowded as its other fragments are. No other solid has a surface of its own, so the model can miss the growth of an oxide that ends a real window. The cycles ended sooner only where they repeated exactly, or were very slow to integrate. Any others are marked as still changing if their deposit varied by over 5% plus 0.005 atoms a nm² in the last 30, unless they swing. A swing's mean can depend on the time steps. The metal and each calculated compound of the film's two elements can grow, with no barrier to nucleation or to mixing, though a bare metal atom reaches a compound only through its pure solid, and one atomic layer of the earlier film can react in each cycle, or in the whole of a reactant's run by itself. Many windows rest on that depth. Bare foreign adatoms that are under 1e-20 a site name no solid, unless the face also holds islands of them, or bare carbon chains.", "crowding": "A fragment's binding weakens as in DFT's layers of it, or of one with the same two or more atoms other than H, and steeply beyond the densest, which a small cell can make too sharp for a large ligand. Any other, and NH3, is raised by the layer's spreading pressure times its van der Waals footprint, and if it's volatile by at most its binding. Any attraction in DFT's layers is left out, unless single atoms gather into islands. A gas with a calculated vapour pressure counts as volatile above 1e-4 Pa, a sharp switch that can itself start or stop the growth. Only this cycle's own layers lend their curves, so another cycle on this face may crowd the same fragment differently. A molecule that may lie on top of the layer takes almost no room, so one that evaporates slowly can pile up past a layer. A metal complex's saddle is raised as its reactants are, and any other by the mean of its two sides. There are no hydrogen bonds between unlike species, so NH3 and H2O are hindered too much. In 5678 of our rev-vdW-DF2 calculations of a fragment or a saddle in a layer of another, made after this rule was chosen, the mean rise was 0.52 eV, and 0.80 eV by this rule, whose mean error was 0.50 eV (77% of the rises' mean size). 40% of those layers were of O, CO, Cl or F, and 75% on pure metals. A full layer can jam, since a step's products need their whole size in it, which can give a false lack of growth. Growth can be very sensitive to those sizes: making one residue 7% smaller cut one cycle's a hundredfold, and giving fragments that differ only in H their own sizes, in place of one, moved some onsets by over 200 K, in several functionals alike. The model also assumes that H crowds only H, that bare metal atoms crowd only each other, that a co-reactant's own O, N, halogen, Si, B, Al or Zn species crowd only each other (but for O beside a halide or oxide precursor), and that all the rest crowd each other. In DFT's layers those groups do crowd each other. The assumption stands in for a real layer's defects and for reactions on top of it, so the groups' amounts can add up to more than a real face holds. One further run has a single group."}, "checks_against_measurements": ["This model missed our pass mark against published processes (70% of each outcome right, and temperatures within 50 K, better than guessing their median and 75% in order). So did an earlier version, whose cases guided its changes. It ran at its own doses, on flat faces, and is fitted to no case, but wasn't built blind to any. Growth counted, self-limited or not, at any temperature that the paper tried, unless one foreign solid stayed favoured. The figures are rev-vdW-DF2's. Its new cases are too few for a pass. Of 6 processes that grew the metal, it grew it in 3, but all of those are just old cases with one more dose. In 6 that grew an oxide or a nitride, it grew no metal, but nothing else either. For 7 precursors, its temperatures of decomposition were a mean 219 K from the published ones (42% of the absolute temperature; +162 K with its sign), or 120 K (23%; +40 K) if their carbon can become graphite, against 85 K for guessing their median. Many of the published ones are only upper bounds, and one is disputed. On the old cases, which are no test of the changes, it grew the metal in 19 of the 24 that did (RPBE in 4, and rev-vdW-DF2 in 2 if every adsorbate crowds every other), and wrongly in 3 of the 11 that didn't. It was off by 78 K (16%; +58 K) in 18 lowest reported temperatures of growth, against 47 K for guessing, and by 267 K (50%; +255 K) in 8 of decomposition, or 126 K (24%; +37 K) with graphite, against 86 K. Temperatures outside 50 to 650 °C count as those ends, and without graphite 9 of the 15 precursors didn't decompose below 650 °C. Most of the processes that grew the metal burn the ligands of Ru, Rh or Ir, and none confirms the model's growth from a chloride, or of a silicide or an aluminide.", "The model also missed our pass mark on published processes for Co, Cu, Ni, Pt, W and four nitrides, with no silicide or aluminide among them. They were listed beforehand, but the model was then changed after runs on closely related cycles, and a few weren't calculated. In rev-vdW-DF2 it grew the metal in 13 of 15 that did (7 if every adsorbate crowds every other, and 4 in RPBE), though two of those were only a Cu precursor's own decomposition. The count stayed at 13 until more of nitrogen's steps were added, which made it 14, but that came after these results had been seen, so the gain is no test. It grew the metal in just 2 of 12 more that had been set aside as poorer tests. It grew a conducting nitride in 2 of 10 that did, and only from 450 °C. Of 28 that gave an oxide, another nitride or nothing, it wrongly grew the conductor in 11 (4 with that crowding), and nothing in 14. With O₂ or O₃ as the only co-reactant, all 12 processes of Co, Cu, Ni and W really gave oxides, but it gave the metal in 7. It was off by a mean 122 K (23% of the absolute temperature; +89 K with its sign) in 11 lowest reported temperatures of growth, most of all on the nitrides, against 79 K for guessing their median. In 11 temperatures of decomposition, many only bounds and none on Cu or Ni, it was off by 264 K (51%; +264 K), or 135 K (26%; +84 K) with graphite, against 66 K. Those figures count as 650 °C the 2 that didn't grow below that, and the 7 that didn't decompose (1 with graphite).", "Against the tabulated enthalpies of 26 whole reactions of 12 precursors (halides, carbonyls and RuO₄), for each molecule of precursor, the mean absolute error was 1.57 eV (47% of the mean size) in rev-vdW-DF2, 1.59 (47%) in r²SCAN+rVV10, 1.94 (57%) in optB88-vdW and 1.76 (52%) in RPBE. Every one was too far uphill in every method, so the methods' spread doesn't show this error. VASP repeated three of them in all but RPBE, and was a further 0.05 to 0.36 eV uphill (2% to 13% of the error). In rev-vdW-DF2, 93 differences between them of over 0.3 eV (5.1 on average) were 15% off, and 95% had the right sign. So rev-vdW-DF2 missed our pass mark (0.5 eV and 15%). For 3 that burn two precursors' ligands, the mean absolute error was 5.53 eV (8.9% of the mean size) in rev-vdW-DF2, 4.46 (7.1%) in r²SCAN+rVV10, 5.67 (9.1%) in optB88-vdW and 4.88 (7.8%) in RPBE. So rev-vdW-DF2 missed our pass mark (the same).", "Against 15 barriers of small molecules on Ru, Rh, Ir and NiAl, derived from measurements (three are those of functionals that match molecular beams, one of them RPBE), the mean absolute error was 0.41 eV (46% of the mean size) in rev-vdW-DF2, 0.50 (55%) in r²SCAN+rVV10, 0.35 (39%) in optB88-vdW and 0.16 (18%) in RPBE. On average rev-vdW-DF2 put the 7 from the gas 0.56 eV (77%) too low, the 5 splittings on the surface 0.29 eV (31%) too low and the 3 recombinations 0.28 eV (22%) too high. In rev-vdW-DF2, 29 differences between them of over 0.2 eV (0.87 on average) were 58% off, and 86% had the right sign. So rev-vdW-DF2 missed our pass mark (0.2 eV and 25%, with differences under 50% off and 85% right in sign). RPBE met it. Trends between faces are barely tested. No measured case had a halogen, a precursor or a large ligand, or was on Mo or a silicide.", "Against 9 binding energies of H, O and small molecules on Ru, Rh and Ir, derived from measurements, the mean absolute error was 0.33 eV (29% of the mean size) in rev-vdW-DF2, 0.49 (43%) in r²SCAN+rVV10, 0.33 (29%) in optB88-vdW and 0.29 (25%) in RPBE. In rev-vdW-DF2, all of them were too strong. RPBE's error is mostly that of NH₃ and two alkanes, which it binds too weakly or not at all. In rev-vdW-DF2, 7 differences between them of over 0.2 eV (0.61 on average) were 25% off, and 100% had the right sign. So rev-vdW-DF2 missed our pass mark (0.2 eV and 25%, with differences under 50% off and 85% right in sign). Trends between faces are barely tested. No measured case had a halogen, a precursor or a large ligand, or was on Mo or a compound."], "this_network": {"fragments": 62, "steps": {"with a saddle": 80, "with no saddle on their lowest proposed path": 4, "with an estimated top": 4, "dropped, since a fragment of theirs falls apart by itself": 1, "left out for want of a value": 1}, "layers": 13, "left_out": ["RuH2(PF3)4* + H* → RuH(PF3)4* + H2*"]}, "how_steps_are_given": "Each functional's list is the reaction energy and the barrier (electronic, in eV), and log10 of the rate constant per second at 200, 300 and 400 °C. All are for the bare face, and count from reactants that lie apart, so crowding changes them. A rate is the constant times each reactant's coverage, and a landing's is for one site at its dose's pressure. The bonds and the prefactor are rev-vdW-DF2's, and the prefactor goes with the electronic barrier at 300 °C. The lists of fastest steps rank only scissions, chosen transfers and desorption, and not additions or most other reverse steps, which may be faster.", "cycle": {"simulation": "rev-vdW-DF2's at 400 °C", "outcome": "the cycles deposit an excess of the co-reactant's metal, with solid C favoured; the co-reactant by itself, from the clean face, goes on depositing its own metal; the precursor by itself deposits more if its residues can form Ru2P", "route": "A closed route for one unit of film, which doesn't run at any useful rate. It's pieced together from the commonest steps in any of that simulation's cycles, with a preference for taking up a co-reactant and for ordinary by-products.", "net": {"reaction": "RuH2(PF3)4(g) + AlH(CH3)2(g) → RuAl(s) + 4 PF3(g) + 1/4 C2H4(g) + H2(g) + 3/2 CH4(g)", "electronic energy, and free energy at 200, 300 and 400 °C with each gas at 1 bar, in eV": {"rev-vdW-DF2": [-0.33, -3.55, -4.19, -4.8], "r²SCAN+rVV10": [0.49, -2.73, -3.36, -3.98], "optB88-vdW": [-0.23, -3.45, -4.08, -4.7], "RPBE": [-0.81, -4.03, -4.66, -5.28]}, "agreement": "The functionals agree on the sign at 300 °C, where they differ by up to 1.30 eV, or 32% of its mean size.", "by_other_methods": {"about": "Enthalpy at 298 K, partly from measurement. The gases and the solid's free atoms are in each method, in Gaussians, with rev-vdW-DF2's vibrations. The atoms condense by their elements' measured enthalpies of sublimation (CRC Handbook, 2000), and a compound forms from its elements in rev-vdW-DF2. It has no spin–orbit coupling, whose lowering of a heavy atom would put deposition further downhill. No rate or simulation uses it. Against the tabulated enthalpies of 12 reductions of gaseous halides and oxides by H₂, the mean absolute error was 0.46 eV (20% of the mean size) in ωB97M-V, 0.55 (23%) in ωB97M(2) and 0.35 (15%) in CCSD(T). So ωB97M-V missed our pass mark (0.5 eV and 15%). On the 26 reactions by which the slabs' methods were checked, the mean absolute error was 0.72 eV (21% of the mean size) in ωB97M-V, 0.85 (25%) in ωB97M(2) and 0.32 (9.4%) in CCSD(T). On the 3 that burn ligands, the mean absolute error was 1.68 eV (2.7% of the mean size) in ωB97M-V, 1.68 (2.7%) in ωB97M(2) and 0.32 (2.1%) in CCSD(T) (on the 1 that gave a value). No scored case had Rh or Ir.", "enthalpy_at_25_°C_eV": {"CCSD(T)": -0.03, "ωB97M-V": -0.31, "ωB97M(2)": 0.3}}}, "doses": [{"dose": "RuH2(PF3)4", "sum": "RuH2(PF3)4(g) + Al* → RuAl(s) + 4 PF3(g) + H2(g)", "steps": [{"step": "RuH2(PF3)4(g) → RuH2(PF3)4*", "rev-vdW-DF2": [-1.18, 0.0, 3.6, 3.5, 3.5], "r²SCAN+rVV10": [-1.47, 0.0, 3.6, 3.5, 3.5], "optB88-vdW": [-1.32, 0.0, 3.6, 3.5, 3.5], "RPBE": [0.35, 0.35, -5.4, -4.7, -4.2]}, {"step": "RuH2(PF3)4* → RuH(PF3)4* + H*", "note": "In DFT further bonds parted beyond its top.", "rev-vdW-DF2": [-2.06, 0.0, 13.0, 13.1, 13.1], "r²SCAN+rVV10": [-2.56, 0.0, 13.0, 13.1, 13.1], "optB88-vdW": [-1.88, 0.0, 12.9, 12.9, 12.9], "RPBE": [-1.22, 0.15, 11.2, 11.5, 11.7], "bonds_at_the_saddle": "Ru–H 1.89 Å", "log10_prefactor": 13.1}, {"step": "RuH(PF3)4* → Ru(PF3)4* + H*", "rev-vdW-DF2": [-0.45, 0.23, 10.6, 11.0, 11.3], "r²SCAN+rVV10": [-0.46, 0.24, 10.5, 10.9, 11.3], "optB88-vdW": [-0.43, 0.22, 10.6, 11.0, 11.3], "RPBE": [-0.47, 0.23, 10.5, 11.0, 11.3], "bonds_at_the_saddle": "Ru–H 2.43 Å", "log10_prefactor": 13.0}, {"step": "Ru(PF3)4* → Ru(PF3)3* + PF3*", "rev-vdW-DF2": [-0.76, 0.46, 8.0, 8.9, 9.5], "r²SCAN+rVV10": [-0.7, 0.55, 7.0, 8.1, 8.8], "optB88-vdW": [-0.78, 0.42, 8.4, 9.2, 9.7], "RPBE": [-1.2, 0.32, 9.4, 10.0, 10.5], "bonds_at_the_saddle": "Ru–P 2.91 Å", "log10_prefactor": 12.9}, {"step": "Ru(PF3)3* → Ru(PF3)2* + PF3*", "rev-vdW-DF2": [-0.62, 0.17, 11.0, 11.3, 11.6], "r²SCAN+rVV10": [-0.62, 0.26, 10.1, 10.6, 10.9], "optB88-vdW": [-0.58, 0.14, 11.3, 11.6, 11.8], "RPBE": [-0.74, 0.06, 12.2, 12.3, 12.4], "bonds_at_the_saddle": "Ru–P 3.66 Å", "log10_prefactor": 12.8}, {"step": "Ru(PF3)2* → Ru(PF3)* + PF3*", "rev-vdW-DF2": [-0.19, 0.44, 7.7, 8.5, 9.1], "r²SCAN+rVV10": [-0.05, 0.48, 7.3, 8.2, 8.8], "optB88-vdW": [-0.18, 0.42, 7.9, 8.7, 9.2], "RPBE": [-0.23, 0.41, 8.0, 8.7, 9.3], "bonds_at_the_saddle": "Ru–P 2.98 Å", "log10_prefactor": 12.4}, {"step": "Ru(PF3)* → Ru* + PF3*", "rev-vdW-DF2": [-0.58, 9.1, 9.6, 10.0], "r²SCAN+rVV10": [-0.65, 0.16, 10.5, 10.8, 11.0], "optB88-vdW": [-0.55, 9.1, 9.6, 10.0], "RPBE": [-0.46, 0.35, 8.5, 9.1, 9.6], "bonds_at_the_saddle": "Ru–P 3.11 Å", "log10_prefactor": 12.2}, {"step": "PF3* → PF3(g)", "times": "4", "rev-vdW-DF2": [2.05, 2.05, -4.4, -0.8, 1.7], "r²SCAN+rVV10": [2.42, 2.42, -8.3, -4.0, -1.0], "optB88-vdW": [2.02, 2.02, -4.1, -0.5, 1.9], "RPBE": [1.5, 1.5, 1.5, 4.1, 5.8], "log10_prefactor": 17.3}, {"step": "2 H* → H2*", "rev-vdW-DF2": [0.52, 0.54, 7.8, 8.9, 9.7], "r²SCAN+rVV10": [0.66, 0.67, 6.3, 7.7, 8.7], "optB88-vdW": [0.5, 0.53, 8.0, 9.1, 9.9], "RPBE": [0.49, 0.51, 8.1, 9.2, 10.0], "bonds_at_the_saddle": "H–H 1.18 Å", "log10_prefactor": 13.7}, {"step": "H2* → H2(g)", "rev-vdW-DF2": [0.78, 0.78, 6.4, 7.8, 8.7], "r²SCAN+rVV10": [0.94, 0.94, 4.7, 6.4, 7.5], "optB88-vdW": [0.69, 0.69, 7.4, 8.6, 9.4], "RPBE": [0.56, 0.56, 8.7, 9.7, 10.4], "log10_prefactor": 14.7}, {"step": "Ru* → Ru(s)", "reaction_energy_eV": {"rev-vdW-DF2": -1.53, "r²SCAN+rVV10": -1.58, "optB88-vdW": -1.46, "RPBE": -1.42}}, {"step": "Ru(s) + Al* → RuAl(s)", "reaction_energy_eV": {"rev-vdW-DF2": -0.38, "r²SCAN+rVV10": -0.54, "optB88-vdW": -0.37, "RPBE": -0.63}}]}, {"dose": "AlH(CH3)2", "sum": "AlH(CH3)2(g) → Al* + 1/4 C2H4(g) + 3/2 CH4(g)", "steps": [{"step": "AlH(CH3)2(g) → AlH(CH3)2*", "rev-vdW-DF2": [-2.81, 0.0, 3.7, 4.8, 4.9], "r²SCAN+rVV10": [-3.19, 0.0, 2.7, 4.1, 4.8], "optB88-vdW": [-2.68, 0.0, 3.6, 4.7, 4.9], "RPBE": [-1.97, 0.0, 4.6, 5.0, 4.9]}, {"step": "AlH(CH3)2* → Al(CH3)2* + H*", "rev-vdW-DF2": [-0.1, 0.3, 11.8, 12.3, 12.6], "r²SCAN+rVV10": [-0.13, 0.41, 10.6, 11.3, 11.8], "optB88-vdW": [-0.07, 0.24, 12.3, 12.7, 13.0], "RPBE": [-0.05, 0.23, 12.5, 12.9, 13.1], "bonds_at_the_saddle": "Al–H 2.46 Å", "log10_prefactor": 14.9}, {"step": "Al(CH3)2* → Al(CH3)* + CH3*", "note": "Its lowest proposed path had no saddle. Any further barrier is the height of a pose on that path over the lowest one.", "rev-vdW-DF2": [-0.22, 0.0, 12.2, 12.2, 12.2], "r²SCAN+rVV10": [-0.26, 0.0, 12.2, 12.2, 12.2], "optB88-vdW": [-0.15, 0.0, 12.2, 12.2, 12.2], "RPBE": [-0.13, 0.0, 12.2, 12.2, 12.2], "log10_prefactor": 12.2}, {"step": "Al(CH3)* → Al* + CH3*", "rev-vdW-DF2": [0.32, 0.88, 2.7, 4.2, 5.3], "r²SCAN+rVV10": [0.33, 0.97, 1.7, 3.4, 4.7], "optB88-vdW": [0.43, 0.94, 2.0, 3.7, 4.9], "RPBE": [0.76, 1.21, -0.9, 1.3, 2.9], "bonds_at_the_saddle": "Al–C 2.45 Å", "log10_prefactor": 12.0}, {"step": "CH3* → CH2* + H*", "times": "1/2", "rev-vdW-DF2": [-0.27, 0.3, 10.8, 11.2, 11.5], "r²SCAN+rVV10": [-0.37, 0.31, 10.6, 11.1, 11.4], "optB88-vdW": [-0.24, 0.33, 10.4, 10.9, 11.2], "RPBE": [-0.24, 0.32, 10.6, 11.1, 11.4], "bonds_at_the_saddle": "C–H 1.59 Å", "log10_prefactor": 13.8}, {"step": "CH2* → CH* + H*", "times": "1/4", "rev-vdW-DF2": [-0.67, 0.2, 11.9, 12.1, 12.3], "r²SCAN+rVV10": [-0.82, 0.18, 12.1, 12.3, 12.4], "optB88-vdW": [-0.6, 0.26, 11.2, 11.5, 11.8], "RPBE": [-0.61, 0.24, 11.5, 11.7, 12.0], "bonds_at_the_saddle": "C–H 1.40 Å", "log10_prefactor": 13.9}, {"step": "CH3* + H* → CH4*", "times": "3/2", "rev-vdW-DF2": [0.2, 0.79, 5.4, 7.0, 8.2], "r²SCAN+rVV10": [0.37, 0.97, 3.5, 5.5, 6.8], "optB88-vdW": [0.04, 0.73, 6.1, 7.6, 8.7], "RPBE": [-0.13, 0.62, 7.3, 8.6, 9.5], "bonds_at_the_saddle": "C–H 1.55 Å", "log10_prefactor": 14.0}, {"step": "CH2* + CH* → CH2CH*", "times": "1/4", "rev-vdW-DF2": [0.18, 1.25, -0.5, 1.8, 3.5], "r²SCAN+rVV10": [0.37, 1.33, -1.4, 1.1, 2.8], "optB88-vdW": [0.13, 1.2, 0.0, 2.2, 3.8], "RPBE": [0.11, 1.3, -1.0, 1.4, 3.1], "bonds_at_the_saddle": "C–C 2.07 Å", "log10_prefactor": 12.8}, {"step": "CH2CH* + H* → C2H4*", "times": "1/4", "rev-vdW-DF2": [0.19, 0.45, 8.2, 9.1, 9.7], "r²SCAN+rVV10": [0.55, 7.1, 8.2, 8.9], "optB88-vdW": [0.14, 0.45, 8.2, 9.1, 9.7], "RPBE": [0.13, 0.44, 8.3, 9.2, 9.8], "bonds_at_the_saddle": "C–H 1.58 Å", "log10_prefactor": 13.0}, {"step": "C2H4* → C2H4(g)", "times": "1/4", "rev-vdW-DF2": [1.37, 1.37, 2.3, 4.8, 6.5], "r²SCAN+rVV10": [1.56, 1.56, 0.3, 3.1, 5.1], "optB88-vdW": [1.26, 1.26, 3.5, 5.8, 7.3], "RPBE": [0.63, 0.63, 10.2, 11.3, 12.0], "log10_prefactor": 16.8}, {"step": "CH4* → CH4(g)", "times": "3/2", "rev-vdW-DF2": [0.2, 0.2, 11.3, 11.5, 11.6], "r²SCAN+rVV10": [0.25, 0.25, 10.7, 11.0, 11.2], "optB88-vdW": [0.22, 0.22, 11.0, 11.3, 11.4], "RPBE": [-0.13, 0.0, 13.0, 13.1, 13.1], "log10_prefactor": 13.2}]}]}, "competing_reactions": {"fastest_steps_of_each_reactant_and_ligand": {"RuH2(PF3)4*": [{"step": "RuH2(PF3)4* → RuH(PF3)4* + H*", "values": "as above"}, {"step": "RuH2(PF3)4* → RuH2(PF3)3* + PF3*", "note": "Its top isn't a converged saddle, but is held where a learned potential's was.", "rev-vdW-DF2": [-2.78, 9.4, 10.0, 10.3], "r²SCAN+rVV10": [-3.04, 0.28, 9.5, 10.0, 10.4], "optB88-vdW": [-2.63, 0.31, 9.2, 9.8, 10.2], "RPBE": [-2.5, 0.53, 6.8, 7.8, 8.5], "log10_prefactor": 12.5}, {"step": "RuH2(PF3)4* → RuH2(PF3)4(g)", "rev-vdW-DF2": [1.18, 1.18, 5.7, 7.9, 9.4], "r²SCAN+rVV10": [1.47, 1.47, 2.7, 5.4, 7.2], "optB88-vdW": [1.32, 1.32, 4.3, 6.7, 8.3], "RPBE": [-0.35, 0.0, 13.0, 13.1, 13.1], "log10_prefactor": 18.3}], "AlH(CH3)2*": [{"step": "AlH(CH3)2* → Al(CH3)2* + H*", "values": "as above"}, {"step": "AlH(CH3)2* → AlH(CH3)* + CH3*", "rev-vdW-DF2": [-0.41, 0.06, 12.1, 12.2, 12.3], "r²SCAN+rVV10": [-0.47, 0.07, 12.0, 12.1, 12.2], "optB88-vdW": [-0.32, 0.07, 12.0, 12.1, 12.2], "RPBE": [0.07, 12.0, 12.1, 12.2], "bonds_at_the_saddle": "Al–C 2.26 Å", "log10_prefactor": 12.8}, {"step": "AlH(CH3)2* → AlH(CH3)2(g)", "rev-vdW-DF2": [2.81, 2.81, -11.5, -6.5, -3.0], "r²SCAN+rVV10": [3.19, 3.19, -15.6, -9.9, -5.8], "optB88-vdW": [2.68, 2.68, -10.1, -5.4, -2.0], "RPBE": [1.97, 1.97, -2.6, 0.9, 3.3], "log10_prefactor": 18.2}], "PF3*": [{"step": "PF3* → PF2* + F*", "rev-vdW-DF2": [-0.51, 0.63, 6.7, 7.8, 8.6], "r²SCAN+rVV10": [-0.46, 0.7, 5.9, 7.2, 8.1], "optB88-vdW": [-0.5, 0.59, 7.1, 8.2, 8.9], "RPBE": [-0.27, 0.76, 5.2, 6.6, 7.6], "bonds_at_the_saddle": "P–F 2.36 Å", "log10_prefactor": 13.3}, {"step": "PF3* → PF3(g)", "values": "as above"}], "CH3*": [{"step": "CH3* → CH2* + H*", "values": "as above"}, {"step": "CH3* → CH3(g)", "rev-vdW-DF2": [2.2, 2.2, -6.2, -2.2, 0.5], "r²SCAN+rVV10": [2.17, 2.17, -5.8, -1.9, 0.8], "optB88-vdW": [2.08, 2.08, -4.8, -1.1, 1.5], "RPBE": [1.58, 1.58, 0.4, 3.2, 5.2], "log10_prefactor": 17.1}]}, "the_precursor_alone": {"about": "One dose and purge of the precursor on the clean face at 400 °C, in rev-vdW-DF2's simulation.", "gases_given_off_less_taken_up_per_nm2": {"RuH2(PF3)4(g)": -1.5, "H2(g)": 1.5, "PF3(g)": 1.4, "AlF3(g)": 0.56, "AlF(g)": 0.5}, "left_on_each_nm2": {"P*": 4.4, "AlF*": 3.4, "AlF3*": 1.6, "AlF2*": 1.4}, "one_of_its_routes": "RuH2(PF3)4(g) → Ru(s) + 4 PF3(g) + H2(g)", "steps": [{"step": "RuH2(PF3)4(g) → RuH2(PF3)4*", "values": "as above"}, {"step": "RuH2(PF3)4* → RuH(PF3)4* + H*", "values": "as above"}, {"step": "RuH(PF3)4* → Ru(PF3)4* + H*", "values": "as above"}, {"step": "Ru(PF3)4* → Ru(PF3)3* + PF3*", "values": "as above"}, {"step": "Ru(PF3)3* → Ru(PF3)2* + PF3*", "values": "as above"}, {"step": "Ru(PF3)2* → Ru(PF3)* + PF3*", "values": "as above"}, {"step": "Ru(PF3)* → Ru* + PF3*", "values": "as above"}, {"step": "PF3* → PF3(g)", "times": "4", "values": "as above"}, {"step": "2 H* → H2*, with no saddle by assumption", "note": "Many starts of H2* fell apart as they relaxed on the learned potential PET-MAD, so the simulation lets it split and rejoin with no saddle, beside any path that has one. DFT didn't test that.", "reaction_energy_eV": {"rev-vdW-DF2": 0.52, "r²SCAN+rVV10": 0.66, "optB88-vdW": 0.5, "RPBE": 0.49}}, {"step": "H2* → H2(g)", "values": "as above"}, {"step": "Ru* → Ru(s)", "values": "as above"}]}, "by_thermodynamics": {"about": "Each reactant's most favourable overall reaction by itself or with the film, whatever its rate, among the calculated solids and this network's gases, by rev-vdW-DF2's free energy at 300 °C.", "RuH2(PF3)4": {"reaction": "4 RuAl(s) + RuH2(PF3)4(g) → 4 AlF3(s) + Ru2P(s) + 3 RuP(s) + H2(g)", "electronic energy, and free energy at 200, 300 and 400 °C with each gas at 1 bar, in eV": {"rev-vdW-DF2": [-18.77, -17.83, -17.64, -17.43], "r²SCAN+rVV10": [-20.15, -19.21, -19.02, -18.82], "optB88-vdW": [-19.85, -18.91, -18.72, -18.51], "RPBE": [-14.56, -13.62, -13.42, -13.22]}, "agreement": "The functionals agree on the sign at 300 °C, where they differ by up to 5.60 eV, or 33% of its mean size."}, "AlH(CH3)2": {"reaction": "2 RuAl(s) + AlH(CH3)2(g) → Ru2Al3(s) + 1/4 C(s) + 7/4 CH4(g)", "electronic energy, and free energy at 200, 300 and 400 °C with each gas at 1 bar, in eV": {"rev-vdW-DF2": [-2.38, -2.33, -2.35, -2.35], "r²SCAN+rVV10": [-2.65, -2.59, -2.61, -2.62], "optB88-vdW": [-2.22, -2.17, -2.18, -2.19], "RPBE": [-2.33, -2.28, -2.3, -2.3]}, "agreement": "The functionals agree on the sign at 300 °C, where they differ by up to 0.43 eV, or 18% of its mean size."}}, "decomposition_in_the_gas": {"method": "Single points in Gaussian bases in our DFT code, on PBE0-D3(BJ) structures, for the single steps that a search with the learned potential OrbMol-v2 found likeliest. Saddles have transition-state theory's rates, and bonds that break without one a ceiling, from rejoining at every collision. The rates are for 10 Pa of the vapour in 100 Pa of N2, and are forward ones alone, so less is lost where the products rejoin. Surfaces, chains and routes of several steps aren't counted, and can be far faster. Against 5 measured rates of silanes' and aluminium alkyls' eliminations at high pressure, the rates were off by a mean factor of 18.1 in ωB97M-V, 19.8 in PBE0-D3(BJ) and 86.0 in r²SCAN-D4. As free-energy barriers, in ωB97M-V, 8 differences between them of over 0.2 eV (0.68 on average) were 29% off, and 100% had the right sign. So ωB97M-V missed our pass mark (tenfold, with differences under 50% off and 85% right in sign). No transition metal's rate was checked, nor the slowing at low pressure. These rates aren't in the simulation.", "RuH2(PF3)4": {"fastest_at_400_°C": "RuH2(PF3)4 → RuH2(PF3)3 + PF3", "log10 of a ceiling on the calculated channels' forward rate per second at 200, 300 and 400 °C": {"ωB97M-V": [-0.7, 2.8, 5.2], "PBE0-D3(BJ)": [-0.5, 2.6, 4.9], "r²SCAN-D4": [-0.1, 2.9, 5.0], "ωB97M(2)": [-1.4, 1.9, 4.3], "CCSD(T)": [-1.1, 2.2, 4.7]}}, "AlH(CH3)2": {"fastest_at_400_°C": "AlH(CH3)2 → AlH(CH3) + CH3", "log10 of a ceiling on the calculated channels' forward rate per second at 200, 300 and 400 °C": {"ωB97M-V": [-20.9, -14.0, -9.5], "PBE0-D3(BJ)": [-19.9, -12.5, -7.8], "r²SCAN-D4": [-18.8, -11.5, -6.9], "ωB97M(2)": [-21.1, -13.9, -9.3], "CCSD(T)": [-20.2, -13.2, -8.7]}, "notes_on_the_results": {"doubts": ["The splitting of Al2H2(CH3)4 or Al3H3(CH3)6 isn't counted as decomposition. In ωB97M-V, under 0.1% of the formula units in 10 Pa are single AlH(CH3)2 at 100 °C, and 99.9% at 400 °C. The total lacks their reactions with each other, and the oligomers' own channels."]}}}}, "simulated_growth": {"about": "Simulated every 25 °C. Growth is the metal's atoms a nm² in the last cycle, and counts from 0.15. It's unlimited, as in chemical vapour deposition, if it's over 30 or if a dose of the precursor by itself still deposits over a quarter as much after 200 to 1,900 s of it, on the shared steps, which lack any traps or routes that this cycle's add. That deposit may then still be changing, by tenfold or more. What one reactant deposits otherwise is named at about that share, and etching is a net loss of the metal. Such rates assume an endless supply of gas. Self-limited growth needn't be saturated, since the cycle may clear the residues that stop a reactant by itself. A window is where growth is self-limited, the metal's share of the deposit is within 9 at.% of the film's, the precursor doesn't go on depositing with its residues, and no foreign solid is named. One is named only if it's favoured at the end of every dose (in unlimited growth, of the precursor's), among the elements and the incomplete set of compounds, nearly all binary, that were calculated. The face also has to hold over one atom a nm² of each of its foreign elements, even if only in whole ligands, so a solid may be favoured within a window too. Of several, the one that gains most for each of its atoms is named, though another may be more stable. All four functionals put every checked deposition from a halide, a carbonyl or RuO4 too far uphill, by about half of its enthalpy's mean size, so a lack of growth, or etching, may be false even where they agree.", "doubt": "Any metal from the precursor by itself grows at this compound face's rates, though it would soon cover the face, so such growth may be false.", "rev-vdW-DF2": {"outcomes": {"50 to 75 °C": "no growth of RuAl, with solid C favoured", "100 °C": "no growth of RuAl, with solid C favoured; the co-reactant by itself, from the clean face, goes on depositing its own metal", "125 to 650 °C": "the cycles deposit an excess of the co-reactant's metal, with solid C favoured; the co-reactant by itself, from the clean face, goes on depositing its own metal; the precursor by itself deposits more if its residues can form Ru2P"}, "°C": [100, 150, 200, 250, 300, 350, 400], "Ru in a cycle": [0, 0, 0, 0, 0, 0, 0], "Al in a cycle": [0.36, 9.7, 140, 1300, 7900, 33000, 110000], "Ru from the precursor alone": [0, 0.13, 0.34, 0.35, 0.38, 0.41, 0.41], "the same if its residues can form solids": [0.11, 0.33, 0.41, 0.51, 0.58, 0.6, 0.62], "atoms from AlH(CH3)2 alone, in one dose after a long exposure of the clean face": [0.39, 11, 170, 1600, 9300, 39000, 130000], "at_100_°C_where_the_cycles_give_no_growth": {"left_on_each_nm2": {"Al*": 14, "H*": 7.9, "AlH2(CH3)*": 6.5, "P*": 5.6}}}, "r²SCAN+rVV10": {"outcomes": {"50 to 75 °C": "no growth of RuAl, with solid AlF3 favoured", "100 to 125 °C": "no growth of RuAl, with solid C favoured", "150 °C": "no growth of RuAl, with solid C favoured; the co-reactant by itself, from the clean face, goes on depositing its own metal", "175 to 650 °C": "the cycles deposit an excess of the co-reactant's metal, with solid C favoured; the co-reactant by itself, from the clean face, goes on depositing its own metal; the precursor by itself deposits more if its residues can form Ru2P"}, "°C": [100, 150, 200, 250, 300, 350, 400], "Ru in a cycle": [0, 0, 0, 0, 0, 0, 0], "Al in a cycle": [0.0057, 0.53, 13, 160, 1300, 7200, 30000], "Ru from the precursor alone": [0, 0, 0.057, 0.34, 0.41, 0.45, 0.49], "the same if its residues can form solids": [0.0067, 0.079, 0.36, 0.44, 0.59, 0.84, 1.1], "atoms from AlH(CH3)2 alone, in one dose after a long exposure of the clean face": [0, 0.48, 15, 190, 1600, 9200, 39000], "at_150_°C_where_the_cycles_give_no_growth": {"left_on_each_nm2": {"Al*": 14, "AlH2(CH3)*": 9.4, "H*": 7.9, "P*": 5.9}}}, "optB88-vdW": {"outcomes": {"50 to 75 °C": "no growth of RuAl, with solid C favoured", "100 °C": "no growth of RuAl, with solid C favoured; the co-reactant by itself, from the clean face, goes on depositing its own metal; the precursor by itself deposits more if its residues can form RuP", "125 to 650 °C": "the cycles deposit an excess of the co-reactant's metal, with solid C favoured; the co-reactant by itself, from the clean face, goes on depositing its own metal; the precursor by itself deposits more if its residues can form RuP"}, "°C": [100, 150, 200, 250, 300, 350, 400], "Ru in a cycle": [0, 0, 0, 0, 0, 0, 0.008], "Al in a cycle": [0.18, 5.0, 75, 690, 4000, 15000, 46000], "Ru from the precursor alone": [0.01, 0.25, 0.38, 0.37, 0.37, 0.37, 0.38], "the same if its residues can form solids": [0.2, 0.37, 0.47, 0.59, 0.64, 0.63, 0.63], "atoms from AlH(CH3)2 alone, in one dose after a long exposure of the clean face": [0.19, 5.8, 89, 820, 4800, 19000, 58000], "at_100_°C_where_the_cycles_give_no_growth": {"left_on_each_nm2": {"Al*": 14, "P*": 6.1, "AlH2(CH3)*": 3.5, "C2H2*": 3.3}}}, "RPBE": {"outcomes": {"50 to 125 °C": "no growth of RuAl, with solid C favoured", "150 °C": "no growth of RuAl, with solid C favoured; the co-reactant by itself, from the clean face, goes on depositing its own metal", "175 to 650 °C": "the cycles deposit an excess of the co-reactant's metal, with solid C favoured; the co-reactant by itself, from the clean face, goes on depositing its own metal"}, "°C": [100, 150, 200, 250, 300, 350, 400], "Ru in a cycle": [0, 0, 0, 0, 0, 0, 0], "Al in a cycle": [0, 0.35, 10, 140, 390, 860, 2100], "Ru from the precursor alone": [0, 0, 0, 0, 0, 0, 0], "atoms from AlH(CH3)2 alone, in one dose after a long exposure of the clean face": [0, 0.35, 10, 140, 390, 860, 2100], "still_changing_in_the_last_cycle": "125 °C", "at_150_°C_where_the_cycles_give_no_growth": {"left_on_each_nm2": {"Al*": 14, "Al(CH3)*": 7.6, "C*": 3.9, "AlH(CH3)*": 0.32}}}, "rev-vdW-DF2, if every adsorbate crowds every other": {"50 to 275 °C": "no growth of RuAl, with solid C favoured", "300 °C": "no growth of RuAl, with solid C favoured; the co-reactant by itself, from the clean face, goes on depositing its own metal", "325 °C": "the cycles deposit an excess of the co-reactant's metal, with solid C favoured; the co-reactant by itself, from the clean face, goes on depositing its own metal", "350 to 375 °C": "the cycles deposit an excess of the co-reactant's metal, with solid C favoured; the co-reactant by itself, from the clean face, goes on depositing its own metal; the precursor by itself deposits more if its residues can form Ru2P", "400 to 650 °C": "the cycles deposit an excess of the co-reactant's metal, with solid AlP favoured; the co-reactant by itself, from the clean face, goes on depositing its own metal; the precursor by itself deposits more if its residues can form Ru2P"}}, "one_simulated_cycle": {"about": "Cycle 100 of rev-vdW-DF2's simulation at 400 °C, on each nm². Only the largest amounts are given.", "doses": [{"dose": "RuH2(PF3)4", "gases_given_off_less_taken_up": {"H2(g)": 0.07, "PF3(g)": 0.0086, "C2H2(g)": 0.0056}, "left_after_its_purge": {"Al*": 14, "Al(CH3)*": 7.7, "P*": 4.4, "C2*": 3.6, "AlH*": 0.15}, "change_in_solids": {}}, {"dose": "AlH(CH3)2", "gases_given_off_less_taken_up": {"H2(g)": 260000, "AlH(CH3)2(g)": -110000, "C2H2(g)": 100000, "C2H4(g)": 1800, "CH4(g)": 1300, "CH3(g)": 23}, "left_after_its_purge": {"Al*": 14, "Al(CH3)*": 7.7, "P*": 4.4, "C2*": 3.6, "AlH*": 0.11}, "change_in_solids": {"Al(s)": 110000}}]}, "simulated_window_up_to_400_°C": {"rev-vdW-DF2": "none", "r²SCAN+rVV10": "none", "optB88-vdW": "none", "RPBE": "none", "agreement": "No functional has one.", "rev-vdW-DF2, if every adsorbate crowds every other": "none", "rev-vdW-DF2, if the steps whose tops weren't found have no barrier": "none"}}